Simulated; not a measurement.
{"material": "amorphous SiO₂/largely crystalline HfO₂ with an oxide layer of 75% Te and 25% Zr", "family": "dipole layers between amorphous silica and largely crystalline hafnia", "design": {"dopant": "Te", "codopant": "Zr", "share": 25}, "added_cations_1e14_per_cm2": {"Te": 5.44, "Zr": 1.81}, "method": "Learned potentials made this structure. NEP89 quenched the two films, and PET-MAD relaxed them, and then, with every mass set to 25 u, melted the middle of the stack at 5000 K, held it at 3200 K for 4.5 ps, cooled it to 1400 K in 9 ps and then to 100 K, and relaxed it. r²SCAN at 500 eV (PAW, Γ point, dipole correction) then relaxed it for up to 12 steps, towards 0.12 eV/Å. Atoms tagged 0 stayed where the potentials put them, and those tagged 2 moved as one body. The undoped stacks' and crystalline oxides' values were calculated beforehand in the DFT code, with the same PAW files. A threshold shift is the vacuum step of a blank, which is the same stack with a layer of HfO₂, less this stack's.", "check_against_measurements": "This method missed its check: for six elements, differences between mean shifts were 0.32 V off, where 0.25 was allowed and predicting no change gives 0.44. That supports a large change's direction, and not its size. The other quantities are unchecked. No measured shift was compared for Te. No measured shift was compared for Zr.", "limits": "There is no silicon channel, gate metal or fixed charge, and the layer was put at the interface by hand. The potentials have no explicit long-range electrostatics. PET-MAD's energies favour large dipoles more than r²SCAN's do, so it probably exaggerates differences between layers. The slab's free faces can set its gap. The melt's height is fixed by an assumed volume for each oxide, which the added thickness mostly repeats.", "note": "This is one small glass. Its step scatters from glass to glass by 0.6 to 1.2 V, depending on the layer, so only the mean of many is a prediction. A state's shares are as the DFT code divides it among the atoms, and another division would give other shares.", "zero_of_the_shifts": "The blank only adds HfO₂ to HfO₂, which should shift nothing, yet its vacuum step lies 0.26 ± 0.05 V from that of the stack with no layer, for an unknown cause. So the zero of these shifts is unsure by about that much, and those from the blank were mostly more negative than the measured ones.", "threshold_shift_of_all_cells_V": {"mean": -0.697, "standard_error": 0.067, "cells": 126, "mean_from_the_stack_with_no_layer": -0.439}, "r2SCAN": {"vacuum_step_hafnia_less_silica_eV": -0.287, "slab_gap_eV": 2.89, "highest_filled_state_shares": {"Si": 0.0, "O": 0.95, "Hf": 0.04, "Zr": 0.0, "Te": 0.0}, "lowest_empty_state_shares": {"Si": 0.02, "O": 0.48, "Hf": 0.01, "Zr": 0.0, "Te": 0.49}, "threshold_shift_V": -1.795, "largest_force_left_eV_per_angstrom": 0.106, "dopants": {"Te": {"effective_coordination_number": 3.23, "oxygen_bond_angstrom": 1.929, "share_of_its_oxygens_on_Si": 0.41, "share_of_its_oxygens_on_Hf": 0.35}, "Zr": {"effective_coordination_number": 5.64, "oxygen_bond_angstrom": 2.14, "share_of_its_oxygens_on_Si": 0.0, "share_of_its_oxygens_on_Hf": 0.82}}, "Si_O_Si_bridges": 43, "oxygens_on_one_Si": 10, "O_O_bonds": 0}, "structure_from_the_learned_potentials": {"cell_angstrom": [10.5, 10.5, 30.0], "elements": "Si Si Si O O Si O Si O O O O O Si O Si O Si O O O Si O O Si O O O O O Si Si Si O Si Si O Si O O O O Si O Si O O O O O Si Si O O O Si Si O O O Si O O Si O O O O O O O O Hf O O O Hf O O O O O O O O O O O Hf Hf O O O O Hf O Hf Hf Hf Hf Hf O O O O Hf O Hf O Hf Hf O O O O Hf O O Hf O Hf Hf Hf O O Hf Hf O Hf Hf O O O O Hf O O O O O O O O O Zr O O O O O O O Te O Te O O O O Te O O Te Zr Te O Te O", "tags": "100000100111101010100010000011111100110000011010001111111110111101101000122212212212222111111221112121211212122211211122211221112212212111221221111111111111111111111111", "positions_angstrom": [[4.321, 5.201, 11.763], [4.351, 6.326, 8.976], [2.448, 8.462, 8.127], [2.838, 4.144, 6.287], [7.627, 9.33, 5.429], [5.653, 1.527, 7.876], [5.315, 0.58, 9.124], [7.677, 0.293, 6.123], [6.146, 0.677, 6.557], [0.229, 4.141, 12.889], [1.655, 4.716, 15.114], [3.858, 6.149, 10.515], [4.263, 8.293, 13.487], [7.079, 5.138, 6.229], [7.952, 0.654, 14.194], [1.261, 4.443, 6.536], [2.007, 3.897, 10.406], [0.442, 7.311, 6.477], [4.163, 9.563, 11.002], [1.574, 8.473, 6.743], [0.241, 3.421, 5.735], [9.214, 2.897, 6.052], [7.922, 7.143, 12.842], [8.537, 1.519, 5.393], [8.112, 7.9, 6.059], [5.745, 7.101, 8.817], [7.882, 7.853, 7.68], [10.353, 6.924, 7.928], [9.945, 3.678, 10.35], [0.67, 0.157, 11.052], [0.145, 7.483, 9.435], [9.681, 10.16, 10.6], [7.418, 6.024, 11.751], [0.391, 6.078, 10.242], [7.291, 6.694, 8.669], [4.309, 4.074, 6.965], [5.126, 0.32, 12.98], [9.093, 0.837, 13.035], [3.362, 9.729, 8.475], [4.557, 2.524, 7.278], [8.149, 4.062, 5.668], [8.451, 0.153, 7.541], [8.473, 1.536, 8.41], [9.628, 8.635, 10.013], [3.941, 0.055, 9.743], [7.405, 5.312, 7.821], [1.512, 8.328, 9.43], [3.285, 7.091, 8.041], [7.002, 2.208, 8.479], [9.685, 7.836, 5.625], [4.002, 9.604, 12.64], [9.512, 3.726, 11.927], [7.79, 6.507, 10.215], [4.262, 3.566, 11.458], [8.241, 4.692, 12.064], [4.376, 10.479, 16.385], [1.364, 0.64, 12.45], [9.088, 0.914, 9.769], [8.807, 10.141, 11.984], [4.376, 4.826, 8.4], [2.907, 2.736, 11.063], [5.863, 5.65, 12.004], [2.106, 2.091, 12.338], [0.685, 4.525, 9.729], [0.984, 4.418, 8.156], [3.153, 1.436, 10.12], [2.459, 10.062, 12.846], [9.368, 2.627, 7.65], [0.138, 0.729, 13.553], [7.318, 6.586, 5.495], [1.026, 5.926, 5.899], [5.529, 4.662, 6.04], [1.358, 9.907, 20.419], [3.806, 6.423, 22.785], [6.293, 1.177, 24.544], [3.806, 9.923, 22.787], [9.238, 1.189, 19.171], [6.336, 6.424, 22.587], [1.088, 6.419, 22.608], [5.226, 1.237, 20.971], [6.292, 4.675, 24.541], [3.494, 1.17, 24.605], [2.785, 10.018, 18.925], [8.733, 8.171, 24.607], [1.048, 4.67, 24.564], [6.293, 8.18, 24.537], [9.062, 2.916, 22.793], [8.031, 2.991, 18.916], [6.667, 9.926, 20.468], [4.035, 4.505, 19.238], [7.701, 4.718, 20.723], [10.414, 4.722, 20.95], [9.656, 7.782, 16.902], [6.335, 9.93, 22.583], [2.345, 6.421, 24.188], [8.036, 6.376, 18.854], [1.234, 6.461, 20.56], [3.532, 7.984, 15.454], [10.18, 1.168, 23.088], [4.027, 8.364, 18.982], [7.586, 9.922, 24.172], [2.484, 7.993, 20.326], [1.09, 9.922, 22.607], [0.005, 2.92, 19.103], [2.469, 1.132, 20.807], [2.344, 2.919, 24.187], [2.782, 2.875, 19.072], [10.177, 4.668, 23.09], [5.182, 8.173, 20.835], [7.586, 6.421, 24.174], [2.345, 9.921, 24.188], [9.062, 9.919, 22.791], [10.421, 8.15, 20.878], [8.029, 9.925, 18.827], [6.337, 2.92, 22.585], [1.358, 2.889, 20.51], [4.965, 6.397, 18.916], [7.77, 1.172, 20.652], [7.585, 2.918, 24.174], [3.493, 8.171, 24.604], [4.924, 4.673, 23.068], [6.665, 2.924, 20.479], [6.554, 6.446, 20.401], [1.09, 2.915, 22.605], [3.808, 2.922, 22.789], [9.188, 4.636, 19.255], [3.938, 1.201, 19.344], [2.465, 4.877, 20.454], [4.923, 8.174, 23.066], [4.925, 1.173, 23.068], [5.498, 3.684, 15.267], [1.049, 8.172, 24.565], [8.732, 4.668, 24.605], [1.771, 7.232, 14.836], [10.178, 8.171, 23.09], [3.589, 4.495, 17.092], [7.514, 5.634, 15.267], [0.24, 6.349, 18.816], [1.049, 1.172, 24.565], [8.735, 1.167, 24.606], [10.461, 1.138, 20.919], [9.063, 6.42, 22.795], [3.492, 4.672, 24.603], [5.272, 10.045, 19.075], [9.17, 8.251, 19.042], [5.19, 4.672, 20.929], [5.301, 2.941, 18.993], [3.281, 10.034, 15.307], [9.364, 1.602, 17.04], [9.93, 4.618, 17.096], [1.429, 2.555, 16.661], [0.015, 9.944, 18.952], [3.042, 3.212, 15.84], [5.854, 0.383, 15.672], [1.392, 5.778, 13.47], [7.717, 8.148, 20.602], [3.954, 1.346, 17.143], [4.919, 6.498, 15.494], [9.987, 6.267, 14.684], [8.396, 7.239, 14.749], [8.889, 2.289, 12.374], [3.316, 5.365, 13.037], [6.162, 1.409, 14.142], [0.685, 6.573, 16.729], [5.898, 5.163, 16.339], [2.491, 7.409, 17.298], [10.108, 2.993, 16.084], [4.665, 8.963, 16.988]]}, "structure_after_r2SCAN": {"cell_angstrom": [10.5, 10.5, 30.0], "elements": "Si Si Si O O Si O Si O O O O O Si O Si O Si O O O Si O O Si O O O O O Si Si Si O Si Si O Si O O O O Si O Si O O O O O Si Si O O O Si Si O O O Si O O Si O O O O O O O O Hf O O O Hf O O O O O O O O O O O Hf Hf O O O O Hf O Hf Hf Hf Hf Hf O O O O Hf O Hf O Hf Hf O O O O Hf O O Hf O Hf Hf Hf O O Hf Hf O Hf Hf O O O O Hf O O O O O O O O O Zr O O O O O O O Te O Te O O O O Te O O Te Zr Te O Te O", "tags": "100000100111101010100010000011111100110000011010001111111110111101101000122212212212222111111221112121211212122211211122211221112212212111221221111111111111111111111111", "positions_angstrom": [[4.288, 5.23, 11.764], [4.351, 6.326, 8.976], [2.448, 8.462, 8.127], [2.838, 4.144, 6.287], [7.627, 9.33, 5.429], [5.653, 1.527, 7.876], [5.328, 0.573, 9.107], [7.677, 0.293, 6.123], [6.146, 0.677, 6.557], [0.246, 4.306, 12.807], [1.55, 4.97, 15.026], [3.832, 6.156, 10.498], [4.466, 8.542, 13.521], [7.079, 5.138, 6.229], [7.885, 0.733, 14.125], [1.261, 4.443, 6.536], [1.997, 3.883, 10.387], [0.442, 7.311, 6.477], [4.25, 9.59, 10.98], [1.574, 8.473, 6.743], [0.241, 3.421, 5.735], [9.214, 2.897, 6.052], [7.873, 7.198, 12.737], [8.537, 1.519, 5.393], [8.112, 7.9, 6.059], [5.745, 7.101, 8.817], [7.882, 7.853, 7.68], [10.353, 6.924, 7.928], [9.918, 3.7, 10.322], [0.652, 0.15, 11.037], [0.143, 7.484, 9.438], [9.661, 10.161, 10.604], [7.396, 6.012, 11.719], [0.401, 6.083, 10.232], [7.291, 6.694, 8.669], [4.309, 4.074, 6.965], [5.043, 0.624, 12.864], [9.101, 0.853, 13.038], [3.362, 9.729, 8.475], [4.557, 2.524, 7.278], [8.149, 4.062, 5.668], [8.451, 0.153, 7.541], [8.473, 1.536, 8.41], [9.621, 8.634, 10.01], [3.954, 0.064, 9.735], [7.405, 5.312, 7.821], [1.508, 8.329, 9.424], [3.285, 7.091, 8.041], [7.002, 2.208, 8.479], [9.685, 7.836, 5.625], [4.075, 9.767, 12.605], [9.53, 3.78, 11.915], [7.805, 6.481, 10.192], [4.214, 3.588, 11.509], [8.204, 4.679, 12.06], [4.289, 10.87, 16.213], [1.349, 0.619, 12.438], [9.076, 0.915, 9.766], [8.789, 10.161, 11.98], [4.376, 4.826, 8.4], [2.883, 2.734, 11.077], [5.842, 5.646, 11.965], [2.054, 2.088, 12.326], [0.678, 4.529, 9.729], [0.984, 4.418, 8.156], [3.173, 1.446, 10.122], [2.483, 10.052, 12.734], [9.368, 2.627, 7.65], [0.14, 0.675, 13.555], [7.318, 6.586, 5.495], [1.026, 5.926, 5.899], [5.529, 4.662, 6.04], [1.284, 10.437, 20.25], [3.748, 6.963, 22.614], [6.235, 1.717, 24.373], [3.748, 10.463, 22.616], [9.164, 1.72, 18.998], [6.277, 6.964, 22.416], [1.03, 6.959, 22.437], [5.168, 1.77, 20.805], [6.234, 5.215, 24.37], [3.435, 1.71, 24.434], [2.726, 10.529, 18.765], [8.675, 8.711, 24.436], [0.989, 5.21, 24.393], [6.235, 8.72, 24.366], [9.004, 3.456, 22.622], [7.956, 3.54, 18.748], [6.61, 10.464, 20.292], [3.976, 5.027, 19.072], [7.648, 5.26, 20.563], [10.363, 5.249, 20.785], [9.68, 8.327, 16.788], [6.277, 10.47, 22.412], [2.286, 6.96, 24.017], [7.97, 6.897, 18.661], [1.173, 6.991, 20.405], [3.584, 8.262, 15.41], [10.122, 1.708, 22.917], [3.975, 8.867, 18.864], [7.528, 10.462, 24.001], [2.422, 8.519, 20.174], [1.031, 10.462, 22.436], [-0.061, 3.449, 18.934], [2.406, 1.657, 20.652], [2.286, 3.459, 24.016], [2.72, 3.393, 18.912], [10.119, 5.208, 22.919], [5.126, 8.705, 20.654], [7.527, 6.961, 24.004], [2.286, 10.461, 24.017], [9.004, 10.459, 22.62], [10.362, 8.689, 20.696], [7.963, 10.458, 18.654], [6.279, 3.46, 22.414], [1.286, 3.424, 20.342], [4.922, 6.893, 18.737], [7.709, 1.71, 20.477], [7.527, 3.458, 24.003], [3.435, 8.71, 24.433], [4.866, 5.213, 22.897], [6.599, 3.458, 20.308], [6.511, 6.971, 20.217], [1.032, 3.455, 22.434], [3.75, 3.462, 22.618], [9.128, 5.168, 19.1], [3.866, 1.713, 19.218], [2.408, 5.42, 20.26], [4.865, 8.714, 22.895], [4.867, 1.713, 22.897], [5.412, 3.881, 15.043], [0.991, 8.712, 24.394], [8.673, 5.208, 24.434], [1.864, 7.462, 14.713], [10.12, 8.711, 22.919], [3.63, 4.781, 16.869], [7.495, 5.684, 15.114], [0.178, 6.838, 18.67], [0.991, 1.712, 24.394], [8.677, 1.707, 24.435], [10.402, 1.674, 20.74], [9.005, 6.96, 22.624], [3.434, 5.212, 24.432], [5.209, 10.59, 18.9], [9.115, 8.792, 18.866], [5.13, 5.182, 20.743], [5.231, 3.439, 18.814], [3.211, 10.338, 15.168], [9.258, 2.147, 16.874], [9.93, 5.107, 16.954], [1.35, 2.9, 16.581], [-0.046, 10.49, 18.775], [3.004, 3.394, 15.751], [5.731, 0.868, 15.522], [1.402, 5.992, 13.42], [7.656, 8.676, 20.416], [3.807, 1.78, 16.934], [5.009, 6.778, 15.471], [9.944, 6.682, 14.599], [8.221, 7.365, 14.627], [8.989, 2.316, 12.379], [3.297, 5.496, 13.022], [6.202, 1.688, 13.933], [0.616, 7.059, 16.607], [5.841, 5.286, 16.197], [2.488, 7.813, 17.197], [10.099, 3.492, 15.946], [4.655, 9.401, 16.867]]}, "run_times": ["melt and quench of 2 cells with the learned potential PET-MAD, 64 runs (168 atoms): 2,189 to 7,628 s each on 4 vCPUs (AMD EPYC, Intel Xeon).", "r²SCAN relaxation, 128 runs (168 atoms): 124 to 956 s each on 16 vCPUs (AMD EPYC, Intel Xeon).", "HSE06 single point, 3 runs (168 atoms): 392 to 545 s each on 16 vCPUs (AMD EPYC)."]}